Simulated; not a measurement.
{"material": "perovskite SrHfO₃ with 1 Zn for Hf and 2 Nb for Hf in 8 formula units, in the lowest arrangement found, stress-free", "wanted": "its permittivity, soft modes and gap, as a capacitor's dielectric", "series": ["perovskite SrMO₃ with 1 Zn for M and 2 Nb for M in 8 formula units, in the lowest arrangement found, stress-free: M changes", "perovskite SrHfO₃ with 1 M for Hf and 2 Nb for Hf in 8 formula units, in the lowest arrangement found, stress-free: M changes", "perovskite SrHfO₃ with 1 Zn for Hf in 8 formula units, made neutral, in the lowest arrangement found, stress-free: what makes it neutral changes", "perovskite SrHfO₃ with 1 Zn for Hf and 2 M for Hf in 8 formula units, in the lowest arrangement found, stress-free: M changes", "perovskite AHfO₃ with 1 Zn for Hf and 2 Nb for Hf in 8 formula units, in the lowest arrangement found, stress-free: A changes"], "method": "Plane-wave PAW DFT in VASP 6.6.1 (a patched build, r10), at 0 K and without spin, in a neutral periodic cell, Sr₈Hf₅ZnNb₂O₂₄. It has a cutoff of 600 eV, mostly the GW potentials, a correction for Pulay stress, and 8 k-points, moved a quarter of a step off Γ. The learned potential PET-MAD relaxed all 6 distinct arrangements of the added and missing atoms. It then searched for distortions from 190 shaken starts, and PBEsol relaxed its lowest 3 minima and went on from the lowest. The arrangements had two searches, of which the second and longer favoured symmetric ones, and replaced the first only if PBEsol put it 3 meV per formula unit lower. As the cell repeats, its added Zn and Nb atoms form endless sheets of sites under 4 Å apart. Each functional relaxed the atoms and the lattice itself, and went on downhill wherever a vibration at Γ was unstable, alone or with a strain, whose stiffness was taken from the learned potential. So only distortions with this cell's period were tried. Force constants are by central differences: along all 117 directions in PBEsol, and along the soft and polar ones (25 in r²SCAN+rVV10 and 25 in the LDA) in the others, with PBEsol's between the rest. Optical permittivities and Born charges are by perturbation theory, which VASP doesn't have for meta-GGAs. So each permittivity that is labelled r²SCAN+rVV10 has that functional's structure and forces, but PBEsol's optical part and Born charges on that structure. For fields of 1 MV/cm, the atoms are relaxed at fixed strain under the field's forces on their zero-field Born charges, with the symmetry that the field leaves. Gaps are on a finer mesh through Γ. A hybrid's is for the r²SCAN+rVV10 structure, as PBEsol's gap there plus the hybrid's change from it on a coarse mesh. The dielectric-dependent hybrid is PBE0 with its share of exact exchange set to 1 over PBEsol's mean optical permittivity there. In r²SCAN+rVV10 the force on an atom of Zn has a numerical ripple as it crosses the real-space grid. That was measured by sliding the whole crystal rigidly, at one k-point, and taken off the force constants, though some of it remains in the structure and in the values in a field. ", "definitions": "Permittivities are relative and at fixed strain, for one domain with classical ions at 0 K, and have no part from moving walls, hopping defects or carriers. a, b and c are the conventional axes of the ideal perovskite structure, as this cell deforms them. Where it shears them, values along a, b and c are along the three perpendicular directions that lie nearest to them. A mean is a third of the trace. A numerical range is for every force constant being 0.1 eV/Å² stiffer or softer, and a permittivity is given as over a value where a direction that carries a dipole is too flat to resolve. The permittivity between two fields is the change in electric displacement over the change in field, each applied to the relaxed cell. An axis's soft mode is the lowest transverse vibration that gives at least a tenth of the ions' permittivity along it, or else the one that gives most. Where several give about a tenth, a slight change in the forces can change which that is. A negative frequency is an imaginary one. A polar distortion is one that allows a polarisation which the ions on their ideal sites wouldn't, and may be only a dopant's off-centring. Shifts are from the nearest ideal sites, less the anions' mean shift. Their polarisation has no part from the electrons, and includes that of the atoms that move around a dopant or vacancy, which isn't ferroelectricity. Space groups hold within 0.012 Å, and coordinations are Hoppe's effective ones. A cell's framework is the bonds of the cations on Hf's sites, up to 1.3 times each one's mean length. The cell counts as its phase while it keeps most of the ideal framework's bonds, gains few others, and keeps roughly its shape, so it may be tilted, distorted, or rebuilt around a dopant.", "known_errors": ["Against measurements, where the first method is judged by marks that were set beforehand. In these checks alone, a cell with any polar distortion counts as having a 1/ε of 0, since none of the measured crystals is ferroelectric.", "1/ε of zirconates, hafnates, scandates and like perovskites at room temperature, in r²SCAN+rVV10, PBEsol and the LDA: 22 values are off by a mean 10%, 13% and 11%, or with signs −2.5%, −8% and −2.3% (mark 20%). That passes.", "1/ε between undoped oxides or their axes, in r²SCAN+rVV10, PBEsol and the LDA: 20 changes are off by 23%, 24% and 26% of their mean size (mark 50%); the sign is right in 20, 20 and 20 of 20 (mark 80%). That passes. Scored again afterwards, with each polar cell's own permittivity: 20 changes are off by 24%, 26% and 26% of their mean size; the sign is right in 20, 19 and 20 of 20.", "1/ε with doping or alloying, in rutile, perovskites and MgO, where Al in rutile has only a sign, in r²SCAN+rVV10, PBEsol and the LDA: 7 changes are off by 132%, 122% and 136% of their mean size (mark 50%); the sign is right in 8, 5 and 7 of 10 (mark 80%). That misses. Scored again afterwards, with each polar cell's own permittivity: 7 changes are off by 62%, 72% and 63% of their mean size; the sign is right in 8, 6 and 7 of 10.", "The permittivity in a field has no check against measurements for such oxides.", "Undoped oxides' soft modes at room temperature, in r²SCAN+rVV10, PBEsol and the LDA: 11 values are off by a mean 17%, 27% and 15%, or with signs −14%, −27% and −9% (mark 15%). That misses.", "Undoped oxides' lattice constants at room temperature, in r²SCAN+rVV10, PBEsol and the LDA: 12 values are off by a mean 0.2%, 0.3% and 1.2%, or with signs −0.2%, −0.3% and −1.2% (mark 0.5%). That passes.", "Undoped oxides' optical permittivity, which for the first method is PBEsol's on its structure, in r²SCAN+rVV10, PBEsol and the LDA: 7 values are off by a mean 15%, 16% and 15%, or with signs 15%, 16% and 15% (mark 10%). That misses.", "Undoped oxides' gaps, mostly optical ones, in HSE06, the dielectric-dependent hybrid, r²SCAN+rVV10, PBEsol and the LDA: 18 values are off by a mean 8%, 6%, 29%, 42% and 40%, or with signs −2.6%, 3.0%, −29%, −42% and −40% (mark 10%); 11 changes are off by 38%, 20%, 38%, 48% and 43% of their mean size (mark 50%); the sign is right in 10, 11, 10, 9 and 10 of 11 (mark 80%). That passes.", "A ferroelectric cell's permittivity is that of one frozen domain. So a dopant or strain that makes it more polar can lower it here, and yet raise it at room temperature, by bringing the Curie point nearer. No such permittivity has a check against measurements.", "A finer k-mesh moved a soft mode's force constant by up to 0.1 eV/Å² in rutile, anatase and SrTiO₃, which is about 3% of a permittivity of 100, and 30% of one of 1,000. Equivalent axes can differ by as much. Four cases were repeated whole on finer meshes, which moved their gaps by under 1%.", "In the first 63 repeats in Quantum ESPRESSO, with other potentials, PBEsol's 1/ε differed by a median 3%. Soft crystals differed more: KTaO₃'s permittivity was about 330 here and 2,500 there, and BaO's 109 and 75.", "A doped cell is one arrangement, and not an average over them. So the arrangement, and the cell's shape, can decide the sign of a change, and of a trend with the share.", "The learned potential slightly favours polar forms. Of the first 135 cells that were searched again from another seed, two ended lower, by 1 and 4 meV per formula unit. "], "static_permittivity_along_a_b_c": {"r²SCAN+rVV10": [37.9, 37.3, 36.2], "PBEsol": [41.1, 41.9, 39.6], "LDA": [36.3, 37.4, 34.7]}, "mean_static_permittivity": {"r²SCAN+rVV10": 37.1, "PBEsol": 40.9, "LDA": 36.1}, "principal_static_permittivities": {"r²SCAN+rVV10": [32.9, 35.0, 43.5], "PBEsol": [36.1, 39.3, 47.1], "LDA": [32.0, 34.6, 41.9]}, "optical_permittivity_along_a_b_c": {"PBEsol on the r²SCAN+rVV10 structure": [4.69, 4.66, 4.68], "PBEsol": [4.69, 4.66, 4.68], "LDA": [4.71, 4.68, 4.7]}, "along b (the most polarisable axis in PBEsol)": {"static_permittivity's_numerical_range": {"r²SCAN+rVV10": [36.0, 38.6], "PBEsol": [40.3, 43.9], "LDA": [36.0, 39.0]}, "permittivity_between_fields_of_±1_MV_per_cm": {"r²SCAN+rVV10": 37.4, "PBEsol": 41.5, "LDA": 37.2}, "polarisation_gained_in_each_field_uC_per_cm2": {"r²SCAN+rVV10": [3.22, 3.22], "PBEsol": [3.58, 3.58], "LDA": [3.2, 3.2]}, "energy_stored_in_each_field_J_per_cm3": {"r²SCAN+rVV10": [1.6, 1.6], "PBEsol": [1.78, 1.78], "LDA": [1.6, 1.6]}}, "soft_mode_along_a_b_c_per_cm": {"r²SCAN+rVV10": [91, 174, 167], "PBEsol": [86, 129, 157], "LDA": [188, 189, 164]}, "its_share_of_the_ions'_permittivity": {"r²SCAN+rVV10": [0.12, 0.11, 0.16], "PBEsol": [0.1, 0.11, 0.19], "LDA": [0.11, 0.13, 0.19]}, "the_cell's_lowest_and_highest_optical_vibration_per_cm": {"PBEsol": [63, 816]}, "gap_eV": {"r²SCAN+rVV10": 2.71, "PBEsol": 2.34, "LDA": 2.25, "HSE06": 3.93, "dielectric-dependent hybrid": 4.35}, "dielectric-dependent_hybrid's_share_of_exact_exchange": 0.214, "space_group": {"r²SCAN+rVV10": "P-1", "PBEsol": "P-1", "LDA": "P-1"}, "a_b_c_A": {"r²SCAN+rVV10": [4.036, 4.049, 4.055], "PBEsol": [4.03, 4.044, 4.052], "LDA": [3.995, 4.007, 4.016]}, "angles_deg": {"r²SCAN+rVV10": [90.1, 90.2, 89.9], "PBEsol": [90.1, 90.3, 89.9], "LDA": [90.1, 90.3, 89.9]}, "volume_per_formula_unit_A3": {"r²SCAN+rVV10": 66.25, "PBEsol": 66.04, "LDA": 64.29}, "mean_polar_shift_of_Hf_along_a_b_c_A": {"r²SCAN+rVV10": [0.0, 0.0, 0.0], "PBEsol": [0.0, 0.0, 0.0], "LDA": [0.0, 0.0, 0.0]}, "mean_angle_at_the_anions_that_join_octahedra_deg": {"r²SCAN+rVV10": 159.3, "PBEsol": 158.0, "LDA": 157.3}, "what_explains_them_in_r²SCAN+rVV10": {"by_element": {"Sr": {"mean_bond_A": 2.697, "shortest_bond_A": 2.485, "coordination": 8.7, "largest_shift_A": 0.25, "mean_PBEsol_born_charge_along_a_b_c_e": [2.53, 2.51, 2.55]}, "Zn": {"mean_bond_A": 2.103, "shortest_bond_A": 2.036, "coordination": 5.9, "largest_shift_A": 0.0, "mean_PBEsol_born_charge_along_a_b_c_e": [2.65, 2.95, 2.95]}, "Nb": {"mean_bond_A": 1.986, "shortest_bond_A": 1.94, "coordination": 5.9, "largest_shift_A": 0.0, "mean_PBEsol_born_charge_along_a_b_c_e": [7.07, 6.75, 6.75]}, "Hf": {"mean_bond_A": 2.074, "shortest_bond_A": 2.045, "coordination": 6.0, "largest_shift_A": 0.0, "mean_PBEsol_born_charge_along_a_b_c_e": [5.9, 5.85, 5.84]}, "O": {"largest_shift_A": 0.47, "mean_PBEsol_born_charge_along_a_b_c_e": [-2.77, -2.74, -2.75]}}, "framework's_bonds": {"ideal": 48, "lost": 0, "new": 0}, "valence_edge": {"over_the_mean_potential_at_the_oxygen_cores_eV": 122.63, "elements'_shares": {"O": 0.72, "Zn": 0.24}}, "conduction_edge": {"over_the_mean_potential_at_the_oxygen_cores_eV": 125.35, "elements'_shares": {"Nb": 0.61, "Hf": 0.22, "O": 0.14}}}, "changes": {"from": "perovskite SrHfO₃, stress-free", "1000 over the mean static permittivity": {"r²SCAN+rVV10": -9.5, "PBEsol": -8.8, "LDA": -8.3, "methods_agree_on_the_sign": "yes"}, "the permittivity between fields of ±1 MV/cm along the most polarisable axis": {"r²SCAN+rVV10": 9.3, "PBEsol": 10.1, "LDA": 8.0, "methods_agree_on_the_sign": "yes"}, "the gap, in eV": {"r²SCAN+rVV10": -2.07, "PBEsol": -1.84, "LDA": -1.89, "HSE06": -1.93, "dielectric-dependent hybrid": -2.04, "methods_agree_on_the_sign": "yes"}}, "r²SCAN+rVV10_structure": {"cell_A": [[8.071, 0.005, -0.011], [0.005, 8.097, -0.006], [-0.011, -0.006, 8.11]], "fractional_positions": {"Sr": "0.9928 0.0078 0.0183; 0.9967 0.0060 0.5071; 0.0177 0.4893 0.0027; 0.0170 0.4889 0.4765; 0.4830 0.0111 0.0235; 0.4823 0.0107 0.4973; 0.5033 0.4940 0.9929; 0.5072 0.4922 0.4817", "Zn": "0.2500 0.2500 0.2500", "Nb": "0.2500 0.2500 0.7500; 0.2500 0.7500 0.2500", "Hf": "0.2500 0.7500 0.7500; 0.7500 0.2500 0.2500; 0.7500 0.2500 0.7500; 0.7500 0.7500 0.2500; 0.7500 0.7500 0.7500", "O": "0.2746 0.2730 0.9871; 0.0005 0.2774 0.2245; 0.2265 0.9872 0.2255; 0.2254 0.2270 0.5129; 0.0054 0.2126 0.7757; 0.2914 0.0044 0.7677; 0.2839 0.7262 0.0042; 0.0054 0.7215 0.2154; 0.2735 0.5128 0.2745; 0.2161 0.7738 0.4958; 0.0020 0.7920 0.7841; 0.2086 0.4956 0.7323; 0.7238 0.2075 0.9984; 0.4995 0.2226 0.2755; 0.7839 0.9985 0.2853; 0.7762 0.2925 0.5016; 0.4946 0.2874 0.7243; 0.7210 0.0009 0.6995; 0.7139 0.7933 0.0009; 0.4946 0.7785 0.2846; 0.7161 0.5015 0.2147; 0.7861 0.7067 0.4991; 0.4980 0.7080 0.7159; 0.7790 0.4991 0.8005"}}, "run_times": ["a search with the learned potential PET-MAD (40 atoms): 141 s on 16 vCPUs (Intel Xeon).", "a search with the learned potential PET-MAD (40 atoms): 270 s on 32 vCPUs (AMD EPYC).", "PBEsol relaxation in VASP, 4 runs (40 atoms): 154 to 520 s each on 32 vCPUs (AMD EPYC, Intel Xeon).", "PBEsol forces on displaced atoms in VASP, 8 runs (40 atoms): 921 to 2,889 s each on 32 vCPUs (AMD EPYC, Intel Xeon).", "r²SCAN+rVV10 relaxation in VASP (40 atoms): 1,628 s on 32 vCPUs (AMD EPYC).", "PBEsol permittivity and Born charges by perturbation theory in VASP, 2 runs (40 atoms): 1,363 to 1,581 s each on 32 vCPUs (AMD EPYC, Intel Xeon).", "r²SCAN+rVV10 forces on displaced atoms in VASP, 10 runs (40 atoms): 636 to 1,693 s each on 32 vCPUs (AMD EPYC, Intel Xeon).", "r²SCAN+rVV10 forces on a crystal that slides across the grid in VASP, 2 runs (40 atoms): 768 to 2,484 s each on 16 vCPUs (AMD EPYC).", "r²SCAN+rVV10 relaxation under constant forces in VASP (40 atoms): 1,105 s on 32 vCPUs (Intel Xeon).", "r²SCAN+rVV10 levels on a fine mesh in VASP (40 atoms): 926 s on 32 vCPUs (AMD EPYC).", "PBEsol relaxation under constant forces in VASP (40 atoms): 413 s on 32 vCPUs (AMD EPYC).", "PBEsol levels on a fine mesh in VASP, 2 runs (40 atoms): 517 to 614 s each on 32 vCPUs (Intel Xeon).", "LDA relaxation in VASP (40 atoms): 559 s on 32 vCPUs (Intel Xeon).", "LDA forces on displaced atoms in VASP, 7 runs (40 atoms): 162 to 1,165 s each on 32 vCPUs (AMD EPYC, Intel Xeon).", "LDA permittivity and Born charges by perturbation theory in VASP (40 atoms): 1,339 s on 32 vCPUs (AMD EPYC).", "LDA relaxation under constant forces in VASP (40 atoms): 173 s on 32 vCPUs (Intel Xeon).", "LDA levels on a fine mesh in VASP (40 atoms): 402 s on 32 vCPUs (Intel Xeon).", "HSE06 single point in VASP (40 atoms): 1,310 s on 32 vCPUs (Intel Xeon).", "dielectric-dependent hybrid single point in VASP (40 atoms): 1,586 s on 32 vCPUs (AMD EPYC)."]}